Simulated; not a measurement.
{"material": "amorphous SiO₂/largely crystalline HfO₂ with an oxide layer of B, at 3.6×10¹⁴ cations/cm²", "family": "thinner and thicker dipole layers between amorphous silica and largely crystalline hafnia", "design": {"dopant": "B", "codopant": null, "share": 50, "cations": 4}, "added_cations_1e14_per_cm2": {"B": 3.63}, "method": "Learned potentials made this structure. NEP89 quenched the two films, and PET-MAD relaxed them, and then, with every mass set to 25 u, melted the middle of the stack at 5000 K, held it at 3200 K for 4.5 ps, cooled it to 1400 K in 9 ps and then to 100 K, and relaxed it. r²SCAN at 500 eV (PAW, Γ point, dipole correction) then relaxed it for up to 12 steps, towards 0.12 eV/Å. Atoms tagged 0 stayed where the potentials put them, and those tagged 2 moved as one body. The undoped stacks' and crystalline oxides' values were calculated beforehand in the DFT code, with the same PAW files. A threshold shift is the vacuum step of a blank, which is the same stack with a layer of HfO₂, less this stack's. The blank's layer has as many cations as this one. What HSE06 adds to the blank is taken from a blank with eight. No cell was tested for whether bonds still join the silica to the hafnia.", "check_against_measurements": "At this dose the method failed its check. With La, Al and Y, mean shifts from the blank were 0.165 V off, where predicting no shift gives 0.166, though the three came out in the measured order. From the stack with no layer, which wasn't the check's zero, they were 0.05 V off. The measured values were interpolated or scaled from other doses, and the other elements and quantities are unchecked at this one. No measured shift was compared for B.", "limits": "There is no silicon channel, gate metal or fixed charge, and the layer was put at the interface by hand. The potentials have no explicit long-range electrostatics. PET-MAD's energies favour large dipoles more than r²SCAN's do, so it probably exaggerates differences between layers. The slab's free faces can set its gap. The melt's height is fixed by an assumed volume for each oxide, which the added thickness mostly repeats.", "note": "This is one small glass. Its step scatters from glass to glass by 0.6 to 1.2 V, depending on the layer, so only the mean of many is a prediction. A state's shares are as the DFT code divides it among the atoms, and another division would give other shares.", "zero_of_the_shifts": "The blank only adds HfO₂ to HfO₂, which should shift nothing, yet its vacuum step lies 0.21 ± 0.05 V from that of the stack with no layer, for an unknown cause. So the zero of these shifts is unsure by about that much, and those from the blank were mostly more negative than the measured ones. This layer's mean shift is negative from the blank and positive from the stack with no layer, so the calculation doesn't show which way it moves a threshold.", "threshold_shift_of_all_cells_V": {"mean": -0.098, "standard_error": 0.08, "cells": 127, "mean_from_the_stack_with_no_layer": 0.111}, "r2SCAN": {"vacuum_step_hafnia_less_silica_eV": -0.901, "slab_gap_eV": 4.203, "highest_filled_state_shares": {"O": 0.96, "Si": 0.0, "Hf": 0.04, "B": 0.0}, "lowest_empty_state_shares": {"O": 0.42, "Si": 0.0, "Hf": 0.57, "B": 0.0}, "threshold_shift_V": -0.182, "largest_force_left_eV_per_angstrom": 0.116, "dopants": {"B": {"effective_coordination_number": 2.98, "oxygen_bond_angstrom": 1.373, "share_of_its_oxygens_on_Si": 0.33, "share_of_its_oxygens_on_Hf": 0.67}}, "Si_O_Si_bridges": 45, "oxygens_on_one_Si": 6, "O_O_bonds": 0}, "structure_from_the_learned_potentials": {"cell_angstrom": [10.5, 10.5, 28.0], "elements": "O O Si Si Si Si O Si O O O Si O O O O O O O O Si Si Si Si O O O O O O O Si O O O O O O Si O Si O O O Si Si Si Si O O Si Si Si O O O Si O O O O O O Si Si Si O O O O O O Hf O O O Hf O Hf O O Hf Hf O Hf O O O O Hf O Hf Hf O O O O O O O O O O O O O O O O Hf O O Hf Hf O Hf O O O O Hf Hf Hf O Hf Hf Hf Hf O O O O O O Hf O O O O Hf Hf O O Hf O O B O O B O B B O", "tags": "0100001111100111010100100100001000100110110110111110111110110001001100001121112222212221222111221122212121111112122221121212122112112221121121211111111111", "positions_angstrom": [[1.488, 1.186, 7.108], [3.704, 1.455, 10.073], [5.208, 3.607, 6.452], [2.001, 6.512, 8.673], [0.108, 1.765, 7.802], [2.524, 10.424, 6.882], [0.379, 3.736, 11.224], [8.125, 0.981, 12.062], [3.642, 3.121, 11.988], [3.815, 0.623, 12.655], [7.117, 2.239, 12.213], [10.142, 4.735, 8.102], [2.964, 9.984, 8.4], [9.235, 8.646, 10.798], [4.588, 9.561, 10.348], [8.222, 10.423, 13.296], [0.076, 7.246, 5.308], [8.32, 7.11, 13.093], [6.92, 10.474, 6.32], [5.804, 9.494, 12.708], [5.449, 0.636, 6.654], [6.545, 5.991, 6.593], [4.275, 4.557, 11.744], [3.738, 6.014, 6.317], [5.057, 3.62, 8.068], [6.675, 3.826, 10.075], [7.717, 6.801, 5.837], [5.443, 2.107, 5.975], [2.614, 6.814, 5.484], [1.752, 9.341, 5.95], [2.342, 7.067, 10.147], [5.653, 4.68, 9.131], [9.348, 0.839, 7.293], [1.266, 7.563, 7.676], [6.769, 8.21, 10.558], [9.539, 5.99, 7.281], [3.376, 6.123, 7.902], [4.57, 7.411, 11.682], [9.676, 4.79, 10.971], [9.103, 8.836, 6.423], [4.98, 0.053, 13.611], [0.214, 1.748, 9.413], [10.342, 3.314, 7.322], [9.595, 1.545, 11.807], [6.99, 3.76, 11.664], [9.23, 7.217, 6.237], [3.205, 1.648, 11.599], [5.459, 8.687, 11.36], [4.477, 5.059, 10.19], [9.215, 4.586, 9.425], [0.332, 2.129, 10.987], [4.172, 0.146, 9.279], [3.028, 6.99, 11.612], [8.41, 4.471, 11.915], [10.145, 6.306, 11.326], [10.424, 8.347, 13.132], [9.396, 7.591, 12.006], [7.96, 9.428, 8.517], [1.621, 1.446, 11.629], [7.602, 0.206, 10.745], [6.523, 4.466, 6.026], [3.907, 4.44, 5.889], [3.986, 0.092, 6.134], [7.911, 9.264, 10.098], [1.427, 7.761, 6.06], [8.323, 10.082, 7.091], [5.759, 4.514, 12.424], [3.097, 5.522, 12.299], [5.176, 6.732, 6.126], [1.083, 5.178, 8.713], [6.45, 5.825, 8.244], [5.37, 0.556, 8.274], [7.397, 6.375, 18.419], [4.374, 0.888, 16.546], [7.452, 4.259, 20.87], [0.165, 6.61, 16.436], [1.21, 5.024, 15.517], [9.239, 5.891, 19.003], [7.452, 8.04, 22.248], [0.457, 6.793, 20.667], [3.952, 4.265, 20.879], [5.702, 5.376, 21.153], [3.95, 8.043, 22.254], [9.595, 0.64, 15.092], [5.702, 0.131, 21.161], [0.452, 4.264, 20.879], [9.202, 1.494, 22.641], [10.034, 8.806, 17.657], [2.201, 1.499, 22.649], [3.952, 2.795, 22.272], [5.702, 1.496, 22.639], [0.628, 6.727, 18.44], [8.284, 9.645, 17.395], [5.716, 2.739, 18.064], [2.202, 9.191, 22.685], [2.202, 3.943, 22.692], [2.975, 2.997, 18.271], [9.282, 5.0, 14.811], [9.198, 3.939, 22.69], [0.455, 9.518, 20.869], [3.944, 1.546, 20.686], [5.818, 0.39, 19.106], [2.2, 6.749, 22.632], [2.183, 7.945, 12.605], [7.45, 1.541, 20.684], [9.19, 3.019, 18.879], [8.814, 0.251, 18.997], [2.415, 10.046, 16.205], [5.663, 5.443, 18.787], [6.062, 2.259, 15.94], [5.843, 1.235, 14.279], [3.94, 6.794, 20.668], [7.583, 1.898, 18.728], [0.454, 8.041, 22.254], [5.704, 9.187, 22.68], [2.202, 0.137, 21.166], [7.452, 9.514, 20.862], [2.405, 0.343, 19.058], [4.257, 9.744, 14.811], [3.95, 9.518, 20.869], [1.252, 9.888, 17.752], [0.452, 2.794, 22.273], [4.139, 1.325, 18.589], [9.203, 6.744, 22.621], [0.707, 3.153, 18.781], [9.202, 5.375, 21.153], [2.202, 5.381, 21.158], [4.195, 4.467, 17.599], [5.03, 3.905, 15.909], [5.705, 3.941, 22.691], [8.54, 9.038, 15.269], [0.257, 4.065, 17.076], [5.7, 6.747, 22.619], [0.454, 1.546, 20.686], [7.452, 2.792, 22.269], [7.107, 8.205, 17.912], [7.478, 0.992, 16.871], [9.201, 9.184, 22.679], [7.821, 5.861, 16.382], [9.327, 7.066, 14.871], [9.203, 0.131, 21.162], [1.915, 8.165, 18.446], [7.45, 6.788, 20.665], [10.085, 2.39, 15.918], [0.855, 6.498, 14.052], [8.005, 3.391, 15.962], [8.315, 4.73, 15.74], [0.51, 1.486, 17.457], [2.866, 5.372, 16.429], [1.087, 7.591, 13.282], [1.765, 5.159, 19.021], [8.803, 10.213, 14.511], [3.668, 10.385, 15.855], [0.938, 3.16, 14.79]]}, "structure_after_r2SCAN": {"cell_angstrom": [10.5, 10.5, 28.0], "elements": "O O Si Si Si Si O Si O O O Si O O O O O O O O Si Si Si Si O O O O O O O Si O O O O O O Si O Si O O O Si Si Si Si O O Si Si Si O O O Si O O O O O O Si Si Si O O O O O O Hf O O O Hf O Hf O O Hf Hf O Hf O O O O Hf O Hf Hf O O O O O O O O O O O O O O O O Hf O O Hf Hf O Hf O O O O Hf Hf Hf O Hf Hf Hf Hf O O O O O O Hf O O O O Hf Hf O O Hf O O B O O B O B B O", "tags": "0100001111100111010100100100001000100110110110111110111110110001001100001121112222212221222111221122212121111112122221121212122112112221121121211111111111", "positions_angstrom": [[1.488, 1.186, 7.108], [3.671, 1.448, 10.063], [5.208, 3.607, 6.452], [2.001, 6.512, 8.673], [0.108, 1.765, 7.802], [2.524, 10.424, 6.882], [0.346, 3.804, 11.216], [8.092, 1.057, 12.045], [3.799, 3.051, 12.025], [3.682, 0.536, 12.62], [7.124, 2.334, 12.246], [10.142, 4.735, 8.102], [2.964, 9.984, 8.4], [9.249, 8.729, 10.669], [4.605, 9.58, 10.362], [8.176, 10.531, 13.297], [0.076, 7.246, 5.308], [8.44, 7.36, 13.041], [6.92, 10.474, 6.32], [5.672, 9.448, 12.813], [5.449, 0.636, 6.654], [6.545, 5.991, 6.593], [4.293, 4.534, 11.738], [3.738, 6.014, 6.317], [5.057, 3.62, 8.068], [6.689, 3.85, 10.079], [7.717, 6.801, 5.837], [5.443, 2.107, 5.975], [2.614, 6.814, 5.484], [1.752, 9.341, 5.95], [2.313, 7.058, 10.172], [5.653, 4.68, 9.131], [9.348, 0.839, 7.293], [1.266, 7.563, 7.676], [6.77, 8.264, 10.634], [9.539, 5.99, 7.281], [3.376, 6.123, 7.902], [4.56, 7.368, 11.63], [9.666, 4.878, 10.952], [9.103, 8.836, 6.423], [4.811, 0.04, 13.652], [0.212, 1.774, 9.41], [10.342, 3.314, 7.322], [9.566, 1.594, 11.771], [7.001, 3.843, 11.669], [9.23, 7.217, 6.237], [3.192, 1.647, 11.593], [5.42, 8.686, 11.406], [4.462, 5.02, 10.177], [9.2, 4.617, 9.414], [0.308, 2.201, 10.973], [4.172, 0.146, 9.279], [3.013, 6.943, 11.642], [8.402, 4.589, 11.91], [10.159, 6.387, 11.26], [10.648, 8.61, 12.745], [9.522, 7.751, 11.915], [7.96, 9.428, 8.517], [1.602, 1.572, 11.642], [7.541, 0.263, 10.75], [6.523, 4.466, 6.026], [3.907, 4.44, 5.889], [3.986, 0.092, 6.134], [7.873, 9.319, 10.1], [1.427, 7.761, 6.06], [8.323, 10.082, 7.091], [5.777, 4.611, 12.419], [3.072, 5.445, 12.26], [5.176, 6.732, 6.126], [1.083, 5.178, 8.713], [6.45, 5.825, 8.244], [5.37, 0.556, 8.274], [7.0, 6.659, 18.425], [4.0, 1.108, 16.515], [7.014, 4.547, 20.862], [-0.192, 6.813, 16.452], [0.911, 5.237, 15.521], [8.819, 6.158, 19.001], [7.015, 8.328, 22.241], [0.019, 7.081, 20.66], [3.514, 4.553, 20.872], [5.265, 5.663, 21.146], [3.512, 8.331, 22.247], [9.195, 0.747, 15.343], [5.265, 0.419, 21.154], [0.014, 4.552, 20.872], [8.764, 1.782, 22.634], [9.702, 9.041, 17.736], [1.763, 1.787, 22.642], [3.514, 3.083, 22.265], [5.264, 1.784, 22.632], [0.216, 7.062, 18.467], [7.98, 9.919, 17.348], [5.313, 2.996, 18.019], [1.764, 9.479, 22.678], [1.764, 4.231, 22.685], [2.62, 3.3, 18.231], [8.927, 5.07, 14.841], [8.761, 4.227, 22.683], [0.017, 9.806, 20.862], [3.507, 1.834, 20.679], [5.383, 0.688, 19.112], [1.763, 7.036, 22.625], [2.317, 7.802, 12.811], [7.013, 1.829, 20.676], [8.759, 3.283, 18.868], [8.391, 0.506, 18.99], [2.088, 10.228, 16.149], [5.275, 5.706, 18.757], [5.671, 2.397, 15.882], [5.642, 1.281, 14.251], [3.502, 7.082, 20.661], [7.144, 2.135, 18.708], [0.016, 8.329, 22.246], [5.266, 9.475, 22.673], [1.764, 0.425, 21.159], [7.014, 9.802, 20.855], [2.003, 0.607, 19.04], [4.041, 9.836, 14.895], [3.513, 9.806, 20.862], [0.924, 10.127, 17.714], [0.014, 3.082, 22.266], [3.71, 1.608, 18.576], [8.766, 7.032, 22.614], [0.254, 3.446, 18.792], [8.764, 5.663, 21.146], [1.764, 5.669, 21.15], [3.909, 4.679, 17.522], [4.677, 4.069, 15.81], [5.267, 4.229, 22.684], [8.276, 9.121, 15.26], [-0.14, 4.284, 17.033], [5.262, 7.035, 22.612], [0.016, 1.834, 20.679], [7.014, 3.08, 22.262], [6.801, 8.466, 17.832], [7.001, 1.164, 16.891], [8.763, 9.472, 22.672], [7.466, 6.028, 16.368], [8.936, 7.132, 14.96], [8.766, 0.419, 21.155], [1.59, 8.43, 18.432], [7.013, 7.076, 20.658], [9.772, 2.639, 15.902], [0.537, 6.757, 14.106], [7.61, 3.534, 16.013], [7.937, 4.854, 15.774], [0.155, 1.752, 17.467], [2.551, 5.611, 16.41], [1.048, 7.724, 13.27], [1.273, 5.432, 19.008], [8.572, 10.318, 14.577], [3.363, 10.545, 15.848], [0.661, 3.362, 14.796]]}, "run_times": ["melt and quench of 2 cells with the learned potential PET-MAD, 64 runs (154 atoms): 2,157 to 5,452 s each on 4 vCPUs (AMD EPYC, Intel Xeon).", "r²SCAN relaxation, 128 runs (154 atoms): 102 to 802 s each on 16 vCPUs (AMD EPYC, Intel Xeon).", "HSE06 single point, 4 runs (154 atoms): 323 to 417 s each on 16 vCPUs (AMD EPYC)."]}